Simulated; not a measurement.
{"formula": "Ni3TeO6", "space_group": "P2_1/c", "property": "band gap", "method": {"name": "HSE06, without phonons or spin–orbit coupling, but for the values that name the coupling", "program": "dft", "known_error": "In our tests on 44 magnetic insulators of 3d metals, HSE06 missed the measured gap, mostly an edge of absorption, by 0.7 eV on average, and was usually too wide."}, "notes": ["Whether the gap is direct is judged in the zone of the magnetic cell, which is twice as large as the crystal's primitive cell and folds its bands.", "Excitations within a partly filled d shell can absorb light far below this gap.", "That is with the moments along c, and is only an estimate, since a magnet's band edges may be other states in the two methods.", "The remaining notes are on the crystal's structure and ground state.", "r²SCAN+U can choose the wrong magnetic order, or give one to a crystal that really has none."], "structure": {"cell": {"a": 5.152, "b": 5.235, "c": 9.172, "beta": 123.27}, "sites": [["Ni", "2a", 0, 0, 0], ["Ni", "4e", 0.2041, 0.0472, 0.7068], ["Te", "2d", 0.5, 0, 0.5], ["O", "4e", 0.1437, 0.1783, 0.4648], ["O", "4e", 0.2203, 0.7082, 0.3969], ["O", "4e", 0.4068, 0.0984, 0.2734]], "relaxed_in": "r²SCAN+U (U = 2.4 eV on Ni)", "starting_structure": "a calculated one from the Open Quantum Materials Database"}, "values": {"band_gap_eV": 3.48, "gap_type": "direct", "least_direct_gap_eV": 3.48, "band_gap_with_spin_orbit_eV": 3.48, "sizes_of_the_largest_moments_within_atomic_spheres_μB": {"Ni": 1.7, "O": 0.1}}, "measured": ["Measured on Ni3TeO6 (R3): band gap 2.6 eV (single crystal, optical transmittance).", "Measured on Ni3TeO6 (R3): optical gap 2.6 eV (roughly, the onset of strong interband transitions, at 4.2 and 300 K, from optical transmittance, on a single crystal).", "Measured on Ni3TeO6 (R3): ordered moment 1.93 μB (for Ni, taken as equal on the three Ni sites, at 1.5 K, by neutron diffraction, on a powder)."], "ground_state": {"method": "r²SCAN+U", "program": "dft", "energy_above_hull_meV_per_atom": 66, "band_gap_eV": 2.46, "band_gap_with_spin_orbit_eV": 2.47, "magnetic_order": "antiferromagnetic"}, "notes_on_the_results": {"notes": ["Spin–orbit coupling doesn't change the gap in r²SCAN+U on this structure, and so is taken not to change HSE06's.", "The remaining notes are on the crystal's structure and ground state.", "The crystal lies 66 meV per atom above another structure of this formula, a measured one (COD 2211031) in space group R3."]}, "run_times": {"this_property": ["HSE06 single point (40 atoms, 16 k-points, spin-polarised): 1.8 min on 16 vCPUs (AMD EPYC)."]}}